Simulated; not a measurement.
{"formula": "CaCu2SiS4", "space_group": "I-42m", "property": "dielectric response", "method": {"name": "r²SCAN perturbation theory, at 0 K", "program": "dft", "known_error": "In our tests against measurements, in r²SCAN, electronic permittivities over 5, in transition metals' compounds, were typically 16% too high (12 crystals), and static ones under 20 in those compounds were 13% off (10, mostly measured at room temperature)."}, "notes": ["Our six compounds of Cu had electronic permittivities 15 to 38% too high.", "The indices and the reflectance, at normal incidence, hold well below the gap and above the vibrations, and the polarisability is by Clausius and Mossotti's relation. A single permittivity is a mean over directions, and the single index and the reflectance follow from the mean electronic permittivity. The principal indices are listed lowest first, and the birefringence is their spread.", "Tensors have x along a and y in the plane of a and b, and a Born tensor is that of the atom at its site's listed position, with a row for each direction of the field.", "The listed frequencies are harmonic, at Γ and transverse, with each degenerate set given once. Stability away from Γ wasn't calculated.", "The static permittivity is for a cell that keeps its shape, so it leaves out any part from a piezoelectric strain.", "The remaining notes are on the crystal's structure and ground state.", "r²SCAN puts Cu's and Ag's filled d levels too high, so such a compound's gap is typically 0.6 to 1.1 eV too narrow, and can close."], "caution": "Some of these results are doubtful; see the notes after them.", "structure": {"cell": {"a": 5.876, "c": 9.074}, "sites": [["Ca", "2a", 0, 0, 0], ["Cu", "4d", 0, 0.5, 0.25], ["Si", "2b", 0, 0, 0.5], ["S", "8i", 0.2064, 0.2064, 0.3614]], "relaxed_in": "r²SCAN", "starting_structure": "a calculated one from the Alexandria database"}, "values": {"static_permittivity": 9.87, "electronic_permittivity": 6.14, "ionic_permittivity": 3.73, "refractive_index": 2.48, "principal_refractive_indices": [2.415, 2.509, 2.509], "birefringence": 0.095, "reflectance_below_the_gap": 0.181, "electronic_polarisability_Å3_per_formula_unit": 23.6, "static_permittivity_tensor": [[9.18, 0, 0], [0, 9.18, 0], [0, 0, 11.2]], "electronic_permittivity_tensor": [[6.3, 0, 0], [0, 6.3, 0], [0, 0, 5.83]], "born_charges_e": [{"site": "Ca", "mean": 2.61, "tensor": [[2.67, 0, 0], [0, 2.67, 0], [0, 0, 2.48]]}, {"site": "Cu", "mean": 0.69, "tensor": [[0.83, -0.06, 0], [0.06, 0.83, 0], [0, 0, 0.42]]}, {"site": "Si", "mean": 3.0, "tensor": [[2.73, 0, 0], [0, 2.73, 0], [0, 0, 3.54]]}, {"site": "S", "mean": -1.75, "tensor": [[-1.77, -0.52, 0.19], [-0.52, -1.77, 0.19], [0.36, 0.36, -1.71]]}], "infrared_active_frequencies_cm-1": [67, 89, 109, 146, 196, 246, 285, 303, 514, 515], "permittivity_that_each_adds": [0.09, 0.8, 0.01, 0.54, 0.44, 0.9, 0.09, 0.22, 0.26, 0.41], "other_optical_frequencies_cm-1": [74, 240, 263, 271, 407], "highest_polar_longitudinal_frequency_cm-1": 550}, "ground_state": {"method": "r²SCAN", "program": "dft", "energy_above_hull_meV_per_atom": 42, "magnetic_order": "none"}, "notes_on_the_results": {"notes": ["The k-mesh may be coarse for the vibrations. It wasn't refined further, since a small error in their forces would change the static permittivity by under 4%.", "Of the 3.73 that the ions add to the mean permittivity, 0.90 comes from the vibration at 246 cm⁻¹ (kinetic energy 54% S and 44% Ca), 0.80 from that at 89 cm⁻¹ (73% Ca and 19% Cu) and 0.54 from that at 146 cm⁻¹ (42% Cu, 41% S and 11% Si). The polar vibrations' mean frequency, weighted by what each adds and taken over inverse squares, is 152 cm⁻¹. That leaves out those under 89 cm⁻¹, which together add only 0.09.", "The lowest optical vibration's kinetic energy is 37% S, 34% Cu and 28% Ca, and the highest one's 57% Si and 43% S."]}, "run_times": {"this_property": ["r²SCAN DFPT Γ-point phonons, permittivity and Born charges with their ground state (8 atoms, 5×5×5 k-mesh, further k-points of its own for the field's response): 14 s on 16 vCPUs (AMD EPYC)."]}}